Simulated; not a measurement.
{"formula": "Na2MnI2Cl2", "space_group": "C2/m", "property": "band gap", "method": {"name": "HSE06, without phonons or spin–orbit coupling, but for the values that name the coupling", "program": "dft"}, "notes": ["Whether the gap is direct is judged in the zone of the magnetic cell, which is twice as large as the crystal's primitive cell and folds its bands.", "Excitations within a partly filled d shell can absorb light far below this gap.", "That is with the moments along c, and is only an estimate, since a magnet's band edges may be other states in the two methods.", "The remaining notes are on the crystal's structure and ground state.", "r²SCAN+U+rVV10 can choose the wrong magnetic order, or give one to a crystal that really has none."], "structure": {"cell": {"a": 14.189, "b": 4.255, "c": 7.168, "beta": 112.06}, "sites": [["Na", "4i", 0.236, 0, 0.7238], ["Mn", "2a", 0, 0, 0], ["I", "4i", 0.4078, 0, 0.1709], ["Cl", "4i", 0.1505, 0, 0.313]], "relaxed_in": "r²SCAN+U+rVV10 (U = 1.7 eV on Mn)", "starting_structure": "a calculated one from the Alexandria database"}, "values": {"band_gap_eV": 4.49, "gap_type": "indirect, but nearly direct", "least_direct_gap_eV": 4.51, "band_gap_with_spin_orbit_eV": 4.36, "sizes_of_the_largest_moments_within_atomic_spheres_μB": {"Mn": 4.43}}, "ground_state": {"method": "r²SCAN+U+rVV10", "program": "dft", "energy_above_hull_meV_per_atom": 42, "band_gap_eV": 3.86, "band_gap_with_spin_orbit_eV": 3.73, "magnetic_order": "antiferromagnetic"}, "notes_on_the_results": {"notes": ["The gap with spin–orbit coupling is HSE06's, less the 0.13 eV that the coupling takes from the gap in r²SCAN+U+rVV10 on this structure."], "on_the_method": {"known_error": "We have no test on such salts of divalent manganese, and in our tests on ten ionic halides without moments, to which it gave 4 to 6 eV, HSE06 was 1.1 to 2.6 eV narrower than the measured band gap."}}, "run_times": {"this_property": ["HSE06 single point with band energies (14 atoms, 18 k-points, bands at 9 k-points, spin-polarised): 42 s on 16 vCPUs (Intel Xeon)."]}}